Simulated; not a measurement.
{"formula": "ZrI4", "space_group": "C2/c", "property": "Bader charges", "method": {"name": "r²SCAN+rVV10, with Bader's analysis of the density", "program": "our DFT code", "known_error": "In our tests on over 100 crystals, our DFT code's and VASP's mean charges of an element differed by 0.01 e in the median, and by about 0.3 e at most, in perchlorates, where our DFT code's match a calculation with all the electrons."}, "notes": ["Sites are numbered by element in the order of the structure's list, and are given only where an element's atoms differ by 0.05 e or more.", "A Bader charge is not an oxidation state: in a salt it's usually smaller, and in an alloy it also counts how the atoms share the space.", "Our own script averages the atoms' charges, and gives any maximum of the density on a bond between two like atoms of a non-metal or metalloid to those atoms.", "The values leave out spin–orbit coupling.", "The remaining notes are on the crystal's structure and ground state.", "The gap of a halide in r²SCAN+rVV10 is typically 25 to 35% too narrow, by our tests.", "With spin–orbit coupling a gap in r²SCAN+rVV10 is usually too narrow, so it needn't be nearer the real one than the gap without."], "caution": "The crystal's structure or ground state is in some doubt; see the notes after the results.", "values": {"mean_charges_e": {"Zr": 2.0, "I": -0.5}, "charges_of_unlike_sites_e": {"I1": -0.46, "I2": -0.54, "I3": -0.54, "I4": -0.46}, "mean_basin_volumes_Å3": {"Zr": 14.5, "I": 47.2}}, "structure": {"cell": {"a": 11.826, "b": 11.837, "c": 12.982, "beta": 116.33}, "sites": [["Zr", "8f", 0.078, 0.1398, 0.1247], ["I", "8f", 0.0537, 0.3681, 0.1159], ["I", "8f", 0.0639, 0.117, 0.6207], ["I", "8f", 0.1754, 0.1172, 0.3705], ["I", "8f", 0.1882, 0.3756, 0.8652]], "relaxed_in": "r²SCAN+rVV10", "starting_structure": "a calculated one from the Materials Cloud three-dimensional crystals database, as copied in the data set Massive Atomic Diversity"}, "ground_state": {"method": "r²SCAN+rVV10", "program": "our DFT code", "energy_above_hull_meV_per_atom": 0, "magnetic_order": "none"}, "notes_on_the_results": {"notes": ["The remaining notes are on the crystal's structure and ground state.", "The ground state's band edges weren't searched for again with spin–orbit coupling, so its gap with that may be too wide."]}, "run_times": {"this_property": ["Our DFT code, r²SCAN+rVV10 single point with Bader charges (20 atoms, 75 k-points): 33 s on 16 vCPUs (AMD EPYC)."]}}